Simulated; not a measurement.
{"property": "formation energy and charge levels of a defect in a 2D semiconductor or insulator", "host": "monolayer h-BN (honeycomb)", "formula": "BN", "defect": "an adatom of Ca", "symbol": "Ca_ad", "series": ["Adatoms on monolayer h-BN, with what is put in changing", "Monolayers with Ca as an adatom, with the host changing"], "method": "Plane-wave PAW DFT in our DFT code, on a free-standing monolayer that repeats only in its plane, with no symmetry and no vibrations. r²SCAN+rVV10 made 66 rough relaxations in a cell of 50 sites at one k-point, from different sites, remade bonds, random moves and net spins, and from the lowest neutral shapes among 120 relaxations in a learned potential. The search had no starts from the learned potential PET-MAD. In 3,051 other cases its starts gave a neutral form over 0.1 eV (4% of a typical gap) below the other first starts' in 1.0%, and such a form of another defect in 2.4%. That test covered only neutral states. r²SCAN+rVV10 relaxed the lowest few at each charge in the main cell of 162 sites at Γ, and HSE06, which has no dispersion here, relaxed the lowest few of those, and each charge's shape at the next. r²SCAN+rVV10 also tried HSE06's lowest. rev-vdW-DF2 relaxed only r²SCAN+rVV10's lowest, or failing that HSE06's. Each of these three functionals has its own lattice, which is held. Forces were brought under 0.025 eV/Å. The charges from −2 to +2 were tried. The screened hybrid is a single point on HSE06's structure. It is r²SCAN with a share of exact exchange that follows the sheet's calculated screening, from 18% at short range to 100% at long range. Spin–orbit coupling is only in the values that name it, which are single points with any moment along the normal. Each listed charge's lowest state in the main cell was tested by our DFT code's search for lower electronic states. A charged cell is corrected to a lone defect by our own form of the dielectric-slab correction (after Komsa and others, Phys. Rev. X 4, 031044), with r²SCAN+rVV10's static polarisabilities and the far atoms' potentials.", "lab_check_and_known_error": "This kind missed its lab check for levels, sites and ionisation energies, and passed it for the type of doping. The levels were measured by tunnelling in Mo and W dichalcogenides on substrates, while these sheets are free, and are themselves uncertain by 0.1 to 0.35 eV. With spin–orbit shifts added, HSE06's one-electron levels missed 21 measured depths by 0.30 eV on average (14% of the gap, against a mark of 10%), mostly by being shallower, and ordered 87% of clearly different pairs rightly. Its charge transition levels missed 12 by 0.29 eV (15%), the screened hybrid's by 0.27 (14%), and both ordered only 55% rightly. HSE06 had the measured type of doping in 24 of 26 cases, and the site, shape or spin in 10 of 14, some of them measured on thicker crystals, and two hosts' ionisation energies missed by 3% on average. Before doubtful measurements were set aside those were 25 of 29, 10 of 15 and, for three hosts, 6%. No formation energy was checked against a measurement. In r²SCAN+rVV10, and mostly in Mo and W dichalcogenides, a cell about twice as large moved formation energies and levels by 0.02 eV on average (under 1% of the mean energy or gap), though a shallow carrier's can move by 0.2. In that functional VASP repeated 49 formation energies to 0.02 eV on average (0.7% of their mean size), and 99 levels to under 0.01 eV (0.3% of the gap). In 59 cases from across this kind, a search with three times the starts found an HSE06 state that was over 0.1 eV lower (4% of a typical gap) at 10 of 195 charges, by up to 0.85 eV, though at none in a Mo or W dichalcogenide.", "definitions": "A defect counts as named while its guests stay near their sites and no other atom leaves its own by most of a bond. Other defects of the same atoms, such as swaps, weren't searched in full. Charge transition levels are thermodynamic, between the lowest shapes and spins found at each charge, and include the weakly screened energy of charging a sheet in vacuum. Of the band gaps, only the screened hybrid's and G₀W₀'s have that energy too, so a level just beyond another method's edge (a negative depth) can be inside a free sheet's gap. The screened hybrid's depths can be a few tenths of an eV too large, as its gap is mostly wider than G₀W₀'s and lacks spin–orbit coupling. A substrate or a dielectric would narrow the gap, and make donors and acceptors shallower. A carrier spreads over the cell if its mean weight on the outer half of the atoms is over 60% of that on all. A charge that is only such a carrier isn't counted, and a method that doesn't hold a charge has no value for its levels. A defect that is positive at mid-gap acts as a donor, and one that is negative as an acceptor, while a neutral one may still be a deep trap. There two charges are given where a level lies within 0.1 eV, and a neutral defect's spread carrier counts as given up. The screening length is 2π times the in-plane polarisability. One-electron levels are Kohn–Sham eigenvalues above that method's valence band, aligned by the far atoms with no charge correction. They're among the ten bands on either side of the last filled one, less those that spread over the cell. Without spin or spin–orbit coupling each holds two electrons. HSE06's solid reservoirs have r²SCAN+rVV10's cells, which are scaled to its own minimum unless they hold layers, chains or molecules. In a limit that is rich in one of the host's elements, the monolayer sets the other's, and no further compound is considered. A method in which the monolayer is unstable against its elements has no such limits. Heights count from the bent sheet, and nearest atoms are in Å from the defect's middle, with z along the normal. Moments are Hirshfeld's. A small v is a vacancy.", "notes": ["The bottom of this sheet's conduction band is a weakly bound state near the vacuum level, so depths from it are less sure.", "Ca_ad(0) is counted, in r²SCAN+rVV10 and the runs that start from it, with another shape. There: One Ca lies 3.41 Å from the sheet's middle plane, in line with a site of N along the normal, with 1 N at 3.39 Å and 3 B at 3.71 (×2) and 3.72 Å. No covalent bond's length joins the Ca to the sheet.", "At the charge -1 an atom drifted away from the sheet in at least one method, so the levels and the stable charges leave it out.", "At the charge -2 an atom drifted away from the sheet in at least one method, so the levels and the stable charges leave it out."], "host_values": {"lattice_constants_Å": {"HSE06": [2.495], "r²SCAN+rVV10": [2.499], "rev-vdW-DF2": [2.509]}, "bonds_in_HSE06_Å": {"B–N": [1.44]}, "band_gap_eV": {"HSE06": 5.67, "screened hybrid": 7.72, "r²SCAN+rVV10": 5.21, "rev-vdW-DF2": 4.36, "r²SCAN+rVV10 with spin–orbit coupling": 5.21, "G₀W₀ from r²SCAN, on HSE06's structure": 7.34}, "valence_band_from_the_vacuum_eV": {"HSE06": -6.57, "screened hybrid": -7.85, "r²SCAN+rVV10": -6.04, "rev-vdW-DF2": -5.97, "r²SCAN+rVV10 with spin–orbit coupling": -6.04}, "static_screening_length_in_r²SCAN+rVV10_Å": 8.6, "formation_energy_eV_per_formula_unit": {"HSE06": -2.67, "r²SCAN+rVV10": -2.69, "rev-vdW-DF2": -2.55}}, "formation_energy_when_neutral_eV": {"caution": "Some of these results are doubtful; see the notes after them.", "from fcc Ca": {"HSE06": 1.77, "r²SCAN+rVV10": 2.02, "rev-vdW-DF2": 1.66}, "notes_on_the_results": {"caution": ["At the charge 0, r²SCAN+rVV10 has another shape or spin than HSE06, and rev-vdW-DF2 starts from that."]}}, "energy_released_as_the_free_neutral_atom_joins_the_sheet_eV": {"HSE06": 0.03, "r²SCAN+rVV10": 0.19, "rev-vdW-DF2": 0.2}, "charge_with_the_Fermi_level_at_mid_gap": {"HSE06": "0", "screened hybrid": "+1 or 0", "r²SCAN+rVV10": "0", "rev-vdW-DF2": "0"}, "charges_stable_within_the_gap": {"HSE06": [1, 0], "screened hybrid": [2, 1, 0]}, "charge_transition_levels": [{"transition": "(+2/+1)", "from_the_vacuum_eV": {"HSE06": -6.93, "screened hybrid": -7.01, "r²SCAN+rVV10": -6.86, "rev-vdW-DF2": -7.07, "r²SCAN+rVV10 with spin–orbit coupling": -6.86}, "above_the_valence_band_eV": {"HSE06": -0.36, "screened hybrid": 0.84, "r²SCAN+rVV10": -0.82, "rev-vdW-DF2": -1.1, "r²SCAN+rVV10 with spin–orbit coupling": -0.82}, "below_the_conduction_band_eV": {"HSE06": 6.03, "screened hybrid": 6.88, "r²SCAN+rVV10": 6.02, "rev-vdW-DF2": 5.46, "r²SCAN+rVV10 with spin–orbit coupling": 6.02}}, {"transition": "(+1/0)", "caution": "Some of these results are doubtful; see the notes after them.", "from_the_vacuum_eV": {"HSE06": -4.23, "screened hybrid": -4.07, "r²SCAN+rVV10": -3.84, "rev-vdW-DF2": -4.27, "r²SCAN+rVV10 with spin–orbit coupling": -3.84}, "above_the_valence_band_eV": {"HSE06": 2.34, "screened hybrid": 3.78, "r²SCAN+rVV10": 2.2, "rev-vdW-DF2": 1.71, "r²SCAN+rVV10 with spin–orbit coupling": 2.21}, "below_the_conduction_band_eV": {"HSE06": 3.33, "screened hybrid": 3.94, "r²SCAN+rVV10": 3.0, "rev-vdW-DF2": 2.66, "r²SCAN+rVV10 with spin–orbit coupling": 3.0}, "notes_on_the_results": {"caution": ["At the charge 0, r²SCAN+rVV10 has another shape or spin than HSE06, and rev-vdW-DF2 starts from that."]}}], "agreement_of_the_methods": "HSE06, r²SCAN+rVV10 and rev-vdW-DF2 agree on the sign of the formation energy from the elements, and span 0.36 eV, or 18% of the largest. HSE06, screened hybrid, r²SCAN+rVV10 and rev-vdW-DF2 agree on its charge at mid-gap, though a level lies close to there. From the vacuum, the 4 functionals' (+2/+1) levels span 0.21 eV, or 4% of HSE06's gap. From the vacuum, the 4 functionals' (+1/0) levels span 0.43 eV, or 8% of HSE06's gap.", "states": [{"charge": 2, "method": "HSE06", "net_spin_μB": 0, "structure": "One Ca lies 2.11 Å from the sheet's middle plane, in a hollow, with 3 N at 2.47 Å and 3 B at 2.63 Å. The sheet bends by 0.2 Å across the cell.", "Bader_charges_e": ["Ca +1.67"], "one_electron_levels_in_the_gap_eV": {"HSE06": ["1.82: empty, 77% on Ca, 13% on N, 10% on B", "2.34 (×2): empty, 71% on Ca, 16% on B, 13% on N", "2.77: empty, 91% on Ca, 5% on N", "3.06 (×2): empty, 87% on Ca, 7% on N, 6% on B", "4.71 (×2): empty, 38% on Ca, 33% on B, 29% on N", "5.13 (×2): empty, 56% on B, 27% on N, 17% on Ca"], "r²SCAN+rVV10 with spin–orbit coupling": ["1.42 (×2): empty", "1.47 (×4): empty", "2.38 (×6): empty", "4.08 (×4): empty", "4.43 (×4): empty"]}, "charge_correction_eV": 3.98, "nearest_atoms": ["Ca 0.00 0.00 2.30", "N -1.24 0.72 0.29", "N 0.00 -1.43 0.28", "N 1.24 0.72 0.28", "B -1.28 -0.74 0.12", "B 1.28 -0.74 0.12", "B 0.00 1.48 0.12"]}, {"charge": 1, "method": "HSE06", "net_spin_μB": 1, "structure": "One Ca lies 2.40 Å from the sheet's middle plane, in a hollow, with 3 N at 2.74 Å and 3 B at 2.84 Å.", "largest_moments_μB": ["Ca 0.84"], "Bader_charges_e": ["Ca +0.95"], "one_electron_levels_in_the_gap_eV": {"HSE06": ["1.89: up, filled, 83% on Ca, 9% on N, 7% on B", "3.95 (×2): up, empty, 67% on Ca, 20% on B, 13% on N", "4.27 (×3): up, empty, 85% on Ca, 8% on B, 8% on N", "5.21 (×2): up, empty, 48% on Ca, 27% on B, 24% on N", "3.40: down, empty, 73% on Ca, 14% on N, 12% on B", "4.24 (×2): down, empty, 58% on Ca, 26% on B, 15% on N", "4.78: down, empty, 78% on Ca, 13% on B, 9% on N", "4.98 (×2): down, empty, 83% on Ca, 9% on B, 8% on N", "5.52 (×2): down, empty, 36% on Ca, 33% on B, 31% on N"], "r²SCAN+rVV10 with spin–orbit coupling": ["1.55: filled", "2.93 (×2): empty", "2.98: empty", "3.36 (×2): empty", "3.38 (×3): empty", "3.87: empty", "4.09 (×2): empty", "4.43 (×2): empty", "4.80 (×2): empty", "5.00: empty", "5.05 (×4): empty"]}, "charge_correction_eV": 0.96, "nearest_atoms": ["Ca 0.00 0.00 2.52", "N 0.00 -1.43 0.18", "N 1.24 0.72 0.18", "N -1.24 0.72 0.18", "B 1.26 -0.73 0.08", "B -1.27 -0.73 0.08", "B 0.00 1.47 0.08"], "next_states_found": [{"higher_by_eV": {"HSE06": 0.1}, "net_spin_μB": 1, "structure": "One Ca lies 2.43 Å from the sheet's middle plane, in line with a site of B along the normal, with 1 B at 2.54 Å and 3 N at 2.77 and 2.79 (×2) Å."}]}, {"charge": 0, "method": "HSE06", "net_spin_μB": 0, "structure": "One Ca lies 4.38 Å from the sheet's middle plane, with 1 N at 4.43 Å and 3 B at 4.46, 4.70 and 4.80 Å. No covalent bond's length joins the Ca to the sheet.", "Bader_charges_e": ["Ca +0.06"], "one_electron_levels_in_the_gap_eV": {"HSE06": ["2.64: filled, 91% on Ca, 5% on N", "5.26 (×2): empty, 73% on Ca, 14% on N, 13% on B", "5.33: empty, 70% on Ca, 15% on B, 15% on N", "5.59 (×4): empty, 94% on Ca", "5.62: empty, 89% on Ca, 5% on B, 5% on N"], "r²SCAN+rVV10 with spin–orbit coupling": ["2.61 (×2): filled", "4.58 (×4): empty", "4.66 (×4): empty", "4.75 (×2): empty", "4.81 (×4): empty"]}, "nearest_atoms": ["Ca 0.00 0.00 4.36", "N -0.65 -0.13 -0.02", "B 0.60 0.59 -0.02", "B -0.65 -1.57 -0.02", "N 1.85 -0.13 -0.02", "B -1.90 0.59 -0.01", "N 0.60 2.03 -0.01"]}], "lowest_neutral_shapes_of_the_search": [{"method": "r²SCAN+rVV10, roughly, in the small cell", "above_the_lowest_eV": 0.0, "net_spin_μB": 0, "structure": "One Ca lies 3.69 Å from the sheet's middle plane, with 1 N at 3.71 Å and 3 B at 3.88, 3.99 and 4.06 Å. No covalent bond's length joins the Ca to the sheet."}, {"method": "r²SCAN+rVV10, roughly, in the small cell", "above_the_lowest_eV": 0.58, "net_spin_μB": 2, "structure": "One Ca lies 2.36 Å from the sheet's middle plane, in a hollow, with 3 B at 2.58 and 2.85 (×2) Å and 3 N at 2.70 (×2) and 2.80 Å. The sheet bends by 0.2 Å across the cell."}], "run_times": ["r²SCAN+rVV10 single point in our DFT code (50 atoms): 9 s on 4 vCPUs (AMD EPYC).", "r²SCAN+rVV10 rough relaxations of the search, up to eight in turn, in our DFT code, 17 runs (51 atoms): 16 to 4,532 s each on 4 vCPUs (AMD EPYC 9755).", "relaxations with a learned potential, and not DFT (51 atoms): 6 s on one shared H100.", "r²SCAN+rVV10 single point in our DFT code, 5 runs (162 to 163 atoms): 28 to 156 s each on 16 vCPUs (AMD EPYC, AMD EPYC 9755, Intel Xeon 6975P-C).", "r²SCAN+rVV10 relaxation in our DFT code, 11 runs (163 atoms): 174 to 2,553 s each on 16 vCPUs (AMD EPYC 9755, Intel Xeon 6975P-C, Intel Xeon Platinum 8488C).", "HSE06 single point in our DFT code (162 atoms): 16 s on one H200.", "HSE06 relaxation in our DFT code, 10 runs (163 atoms): 19 to 214 s each on one H100.", "HSE06 search for a lower electronic state in our DFT code, 5 runs (163 atoms): 30 to 158 s each on one H100.", "r²SCAN+rVV10 search for a lower electronic state in our DFT code, 4 runs (163 atoms): 189 to 372 s each on 16 vCPUs (AMD EPYC 9755).", "screened hybrid single point in our DFT code (162 atoms): 33 s on one H200.", "screened hybrid single point with a search for a lower electronic state in our DFT code, 4 runs (163 atoms): 36 to 559 s each on one H100.", "rev-vdW-DF2 single point in our DFT code (162 atoms): 27 s on 16 vCPUs (AMD EPYC).", "rev-vdW-DF2 relaxation with a search for a lower electronic state in our DFT code, 4 runs (163 atoms): 219 to 1,131 s each on 16 vCPUs (AMD EPYC 9755).", "r²SCAN+rVV10 spin–orbit single point in our DFT code (162 atoms): 14 s on one H200.", "r²SCAN+rVV10 spin–orbit single point with a search for a lower electronic state in our DFT code, 3 runs (163 atoms): 12 to 23 s each on one H100."]}